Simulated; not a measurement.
{"formula": "TiFe", "space_group": "Pm-3m", "property": "relaxed structure and ground state", "method": {"name": "optB88-vdW", "program": "VASP 6.6.1", "in_general": "The crystal is relaxed with density functional theory in VASP, a plane-wave PAW code, using optB88-vdW, a nonlocal van der Waals functional, with spin. DFT starts from a learned potential's guess (PET-MAD or PET-OMat) where that lies near the starting structure, and from the starting structure too where the guess goes far. A few collinear magnetic orders are tried wherever a moment survives, and the relaxation keeps the starting symmetry unless such an order lowers it. All this is at 0 K, for perfectly ordered crystals, without zero-point energy, spin–orbit coupling or a Hubbard U. VASP gives the energies, forces and stresses, and our own optimiser moves the atoms and the cell, with the stress corrected for the finite cutoff."}, "values": {"volume_Å3_per_atom": 12.74, "density_g_per_cm3": 6.76, "formation_energy_eV_per_atom": -0.476, "band_gap_eV": 0.0, "magnetic_order": "none"}, "structure": {"cell": {"a": 2.943}, "sites": [["Ti", "1a", 0, 0, 0], ["Fe", "1b", 0.5, 0.5, 0.5]], "relaxed_in": "optB88-vdW", "starting_structure": "a measured one from the Crystallography Open Database", "before_relaxation": {"space_group": "Pm-3m", "cell": {"a": 2.976}, "sites": [["Ti", "1a", 0, 0, 0], ["Fe", "1b", 0.5, 0.5, 0.5]]}}, "measured": ["Measured at an unlisted temperature: a = 2.976 Å (Ray et al., Metallurgical Transactions 3, 627, 1972; COD 1522778). The relaxed volume is 3.3% smaller."], "notes_on_the_results": {"notes": ["Relaxed TiFe: space group Pm-3m, 2 atoms in the primitive cell, 12.74 Å³ per atom, 6.76 g/cm³", "Neighbours: Ti has 8 Fe at 2.55 Å and 6 Ti at 2.94 Å. Fe has 8 Ti at 2.55 Å and 6 Fe at 2.94 Å.", "Formation energy: −0.476 eV per atom, from hcp Ti (space group P6_3/mmc) and ferromagnetic bcc Fe (space group Im-3m).", "Magnetism: no moments. No lower state came from starting with parallel or opposed spins.", "Band gap (optB88-vdW): none, so it is a metal. Its electrons could fill whole bands, but these overlap the next by at least 1.02 eV. The density of states at the Fermi level, averaged over about 0.1 eV, is 0.25 per eV per atom."]}, "run_times": {"this_calculation": ["VASP, optB88-vdW single point, 15 runs (light settings): from 15 s (2 atoms, 2,048 k-points) to 1.9 min (8 atoms, 512 k-points, spin-polarised) on 16 vCPUs, summing to 12 min.", "The learned potential PET-OMat, finite-difference Hessian to precondition DFT's relaxation, 2 runs (2 atoms): 10 s each on 4 vCPUs (AMD EPYC).", "VASP, optB88-vdW relaxation, 2 runs (2 atoms, 3 steps): 40 s (2,048 k-points) and 93 s (4,394 k-points) on 16 vCPUs (AMD EPYC).", "VASP, optB88-vdW single point with band energies (2 atoms, 13×13×13 k-mesh, bands at 176 k-points): 35 s on 16 vCPUs (AMD EPYC).", "Together these used 4.0 vCPU-hours."]}}